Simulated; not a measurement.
{"formula": "CaCuO2", "space_group": "P2_1/c", "property": "effective masses", "method": {"name": "r²SCAN without spin–orbit coupling or phonons, as the bare bands' conductivity masses, averaged over each edge's carriers at 300 K", "program": "The DFT code and BoltzTraP2 26.3.1"}, "notes": ["A carrier's mass is the harmonic mean over directions.", "The distance to the next band is the least at one k-point, among the states within 0.1 eV of the edge.", "The moments are held in their order, which a real crystal may have lost at 300 K. Another order, even of nearly the same energy, can halve or double a heavy mass.", "Values are capped at 50 mₑ. A heavier mass is only rough, and the interpolation's noise can make it far too light.", "The remaining notes are on the crystal's structure and ground state.", "r²SCAN can choose the wrong magnetic order, or give one to a crystal that really has none."], "caution": "Some of these results are doubtful; see the notes after them.", "values": {"electron_mass_mₑ": 3.1, "electron_masses_by_direction_mₑ": {"along c": 1.2, "along b": 9.4, "normal to the bc plane": "over 50"}, "electron_density_of_states_mass_mₑ": 8.4, "effective_density_of_conduction_states_at_300_K_per_cm3": 6.1e+20, "distance_to_the_next_conduction_band_of_its_spin_eV": 0.0, "hole_mass_mₑ": 3.0, "hole_masses_by_direction_mₑ": {"at 6° from c": 1.9, "along b": 2.4, "at 6° from the normal to the bc plane": 21}, "hole_density_of_states_mass_mₑ": 4.2, "effective_density_of_valence_states_at_300_K_per_cm3": 2.1e+20, "distance_to_the_next_valence_band_of_its_spin_eV": 0.0}, "structure": {"cell": {"a": 3.303, "b": 10.734, "c": 5.403, "beta": 94.7}, "sites": [["Ca", "4e", 0.1831, 0.1367, 0.4348], ["Cu", "4e", 0.3723, 0.6209, 0.5414], ["O", "4e", 0.3019, 0.7355, 0.8131], ["O", "4e", 0.3513, 0.5087, 0.2582]], "relaxed_in": "r²SCAN", "starting_structure": "a calculated one from the Alexandria database"}, "ground_state": {"method": "r²SCAN", "program": "dft", "energy_above_hull_meV_per_atom": 27, "magnetic_order": "antiferromagnetic"}, "notes_on_the_results": {"notes": ["Electrons: 1.18 mₑ along c, 9.44 along b and 120 normal to the bc plane, with a harmonic mean of 3.12. Their density-of-states mass, with all bands and valleys, is 8.41 mₑ. Two bands of one spin meet at the edge, to within 5 meV.", "The gap of these bands, 1.27 eV, is well under HSE06's, 3.40, but HSE06 can overstate the gaps of such compounds, so either may be the nearer.", "The magnetic cell is twice as large as the crystal's primitive cell. That folds the bands, so the next band can be the same one, brought from another wavevector.", "The remaining notes are on the crystal's structure and ground state.", "The crystal's relaxation began in space group Pnma with 16 atoms in the primitive cell, and didn't keep that symmetry.", "Another structure of this formula, one from the Materials Project in space group P4/mmm, lies 19 meV per atom below the crystal.", "Without a U, the gap in r²SCAN of a compound with moments on an open d shell can be several times too narrow."], "on_the_method": {"known_error": "We have no test on magnets or on bands as narrow as its electrons' and holes', whose masses depend strongly on the functional, and whose real carriers often hop as small polarons."}}, "run_times": {"this_property": ["r²SCAN single point with band energies, 9 runs (32 atoms, 108 k-points, spin-polarised): from 27 s (bands at 1 k-point) to 2.4 min (bands at 256 k-points) on 16 vCPUs (AMD EPYC), summing to 14 min.", "BoltzTraP2, band interpolation and Boltzmann transport (32 atoms, 20 bands, 551 irreducible k-points): 8 s on 4 vCPUs (AMD EPYC).", "Together these used 3.6 vCPU-hours."]}}